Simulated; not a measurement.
{"formula": "BaCr3(BO3)4", "space_group": "R32", "property": "orbital make-up of the electronic states", "method": {"name": "r²SCAN+U (U = 1 eV on Cr), with Löwdin's projections of the states", "program": "our DFT code", "known_error": "In our tests on eleven compounds of Cr to Ni, VASP's U, which acts on other orbitals than our DFT code's, gave the d states 1 to 9 points more of the valence edge, in one made the lowest empty state another band's, and moved the d states' centre up by up to 0.4 eV and the anion's p down by up to 0.6 in the five where those were compared, while another choice of orbitals often changes a share by 10 to 60% of itself."}, "notes": ["Our DFT code projects the states on free atoms' orbitals, made orthogonal by Löwdin's method, and our own script averages over energy, so counts and shares are approximate.", "A shell's centre is the mean energy of the middle 80% of its filled states, over all its element's atoms, and its marks are the means around their 10% and 90% points. Its count includes its share of the bonds, so a formally empty shell has one too.", "What a shell has below the lowest energy that is counted, as in the 2s bands of N, O and F, is left out, so its count can be short.", "Energies are from the Fermi level, and states are counted down to −12 eV, or −17 for Ba 5p. A shell may have gaps between its marks, so its centre is a mean and needn't be a level. Weight in a distant band can pull a mark far out, and the centre too.", "The U lowers the filled states of the shell that it acts on and raises the empty ones, so these figures depend on its size.", "Densities of states are of both spins, and are converged to about 5%, except beside narrow peaks and in dips. Those at the Fermi level are averaged over about 0.1 eV, so beside a steep edge they take in its tail.", "The rest of the states lies in shells that aren't named, such as most elements' outer s, or in no orbital, as between the atoms. Most metals' empty p shells aren't projected on, so their neighbours' counts and shares take in part of that weight.", "The empty d shell of Ba is projected on for the shares, and not for the counts.", "The d shell of Ba is wide enough to take in part of the neighbours' states, so its weight at the Fermi level can be too high.", "These states are calculated without spin–orbit coupling, which would split Ba 5p.", "The remaining notes are on the crystal's structure and ground state.", "r²SCAN+U can choose the wrong magnetic order, or give one to a crystal that really has none."], "caution": "The crystal's structure or ground state is in some doubt; see the notes after the results.", "structure": {"cell": {"a": 9.566, "c": 7.734}, "sites": [["Ba", "3a", 0, 0, 0], ["Cr", "9d", 0.5563, 0, 0], ["B", "3b", 0, 0, 0.5], ["B", "9e", 0.4394, 0, 0.5], ["O", "9e", 0.5862, 0, 0.5], ["O", "9e", 0.8542, 0, 0.5], ["O", "18f", 0.0298, 0.2234, 0.2064]], "relaxed_in": "r²SCAN+U (U = 1 eV on Cr)", "starting_structure": "a calculated one from the Alexandria database"}, "values": {"filled_shells": {"Ba 5p": {"electrons_per_atom": 5.9, "centre_eV": -10.21, "lower_mark_eV": -10.4, "upper_mark_eV": -6.6}, "Cr 3d": {"electrons_per_atom": 4.0, "centre_eV": -2.5, "lower_mark_eV": -6.1, "upper_mark_eV": -0.3}, "B 2p": {"electrons_per_atom": 1.0, "centre_eV": -5.17, "lower_mark_eV": -6.8, "upper_mark_eV": -2.5}, "O 2p": {"electrons_per_atom": 5.0, "centre_eV": -3.63, "lower_mark_eV": -6.9, "upper_mark_eV": -1.1}}, "states_at_the_fermi_level_per_eV_per_atom": 0.41, "mean_states_per_eV_per_atom_in_ranges_from_the_fermi_level": {"−1.5 to 0 eV": 0.47, "−0.3 to 0 eV": 0.52, "0 to 0.3 eV": 0.16, "0 to 1.5 eV": 0.032}, "shares_at_the_fermi_level_percent": {"O 2p": 49, "Cr 3d": 46, "B 2p": 1, "Ba 5d": 1, "the rest": 3}, "states_at_the_fermi_level_per_eV_per_atom_of_its_element": {"Ba 5d": 0.067, "Cr 3d": 1.23, "B 2p": 0.018, "O 2p": 0.33}}, "ground_state": {"method": "r²SCAN+U", "program": "our DFT code", "energy_above_hull_meV_per_atom": 92, "magnetic_order": "ferromagnetic"}, "notes_on_the_results": {"notes": ["Within 1.5 eV of the Fermi level the density of states, per eV and atom and averaged over about 0.1 eV, is highest (0.56) at the lower end of that range. Within 1.5 eV of the Fermi level it is lowest (0.000) at the upper end of that range.", "The remaining notes are on the crystal's structure and ground state.", "The electrons with a U may settle in several states, and this is the lowest that a search found in this cell.", "The ground state's Fermi level lies about 0.3 eV below a gap of about 2.5 eV, with 1 hole between them for every 20 atoms. A functional without exact exchange, or a high symmetry, can spread out a carrier that the real crystal traps.", "The crystal comes out as a metal with its U, which suits insulators: a U favours moments, and an order of charges or orbitals that would open a gap can be missed."]}, "run_times": {"this_property": ["Our DFT code, r²SCAN+U single point with density of states, 2 runs (20 atoms, 7×7×7 k-mesh, 12×12×12 k-mesh for the density of states, spin-polarised): 2.0 to 2.4 min each on 16 vCPUs (AMD EPYC).", "Of these, the runs added for the analysis of the shells (methods run: r²SCAN+U) used 38 vCPU-minutes.", "Of these, the runs added for the analysis of the Fermi level (methods run: r²SCAN+U) used 32 vCPU-minutes.", "A calculation may also rest on runs that weren't added for it."]}}